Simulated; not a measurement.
{"series": "CH* → C* + H* on CoSi(100)", "what_changes": "the layer that covers the face", "about": "These values are gathered from the members' own records, and the series may have further members that aren't given here. A pair of members is compared in the methods that have both. The methods disagree on it if two put it in opposite orders, each by more than any stated margin, and it's otherwise too close to tell if one is within that margin. Signs are counted likewise. A percentage is null where the mean size is within the margin. Agreement between methods doesn't show that they're right.", "quantities": [{"quantity": "the top above the reactants, in eV", "methods_and_checks": ["Plane-wave PAW DFT. rev-vdW-DF2 made the structures and vibrations, from starts that learned potentials proposed, and r²SCAN+rVV10, optB88-vdW and RPBE are single points on those structures. optB88-vdW is close kin to rev-vdW-DF2, so their agreement shows little. RPBE has no dispersion, so it binds large fragments too weakly, to the slab and to each other. A star marks what is adsorbed. Energies are electronic, with no zero-point energy unless they say so. PET-MAD ran with D3 dispersion. A covered cell keeps its whole layer, and no barrier to getting through that is counted. Against 15 barriers of small molecules on Ru, Rh, Ir and NiAl, derived from measurements (three are those of functionals that match molecular beams, one of them RPBE), the mean absolute error was 0.41 eV (46% of the mean size) in rev-vdW-DF2, 0.50 (55%) in r²SCAN+rVV10, 0.35 (39%) in optB88-vdW and 0.16 (18%) in RPBE. On average rev-vdW-DF2 put the 7 from the gas 0.56 eV (77%) too low, the 5 splittings on the surface 0.29 eV (31%) too low and the 3 recombinations 0.28 eV (22%) too high. In rev-vdW-DF2, 29 differences between them of over 0.2 eV (0.87 on average) were 58% off, and 86% had the right sign. So rev-vdW-DF2 missed our pass mark (0.2 eV and 25%, with differences under 50% off and 85% right in sign). RPBE met it. Trends between faces are barely tested. No measured case had a halogen, a precursor or a large ligand, or was on Mo or a silicide. That check is of clean faces. Among spectators only two values were checked, water's binding among O on Ru and CO's barrier to burning among O on Rh (with 0.44 of a layer, against the measured 0.5), and the mean absolute error was 0.18 eV (20% of the mean size) in rev-vdW-DF2, 0.33 (37%) in r²SCAN+rVV10, 0.18 (21%) in optB88-vdW and 0.27 (30%) in RPBE. These are too few for a pass."], "members": [{"member": "none", "rev-vdW-DF2": 1.85, "r²SCAN+rVV10": 2.02, "optB88-vdW": 1.87, "RPBE": 1.9}, {"member": "Si*, 18 in the cell, or 15.4 a nm²", "note": "Its own record lists doubts.", "rev-vdW-DF2": 2.1, "r²SCAN+rVV10": 2.21, "optB88-vdW": 2.16, "RPBE": 2.12}], "agreement": {"margin": 0.05, "all methods but RPBE": {"on_each_member's_sign": {"agree": 2, "disagree": 0}, "on_each_pair's_order": {"agree": 1, "disagree": 0}}, "all methods": {"on_each_member's_sign": {"agree": 2, "disagree": 0}, "on_each_pair's_order": {"agree": 1, "disagree": 0}}, "r²SCAN+rVV10 against rev-vdW-DF2": {"on_each_member's_sign": {"agree": 2, "disagree": 0}, "on_each_pair's_order": {"agree": 1, "disagree": 0}, "mean_difference": 0.14, "mean_absolute_difference_as_percent_of_the_mean_size": 7.1, "mean_absolute_difference_in_changes_between_members_as_percent_of_their_mean_size": 24.0}, "optB88-vdW against rev-vdW-DF2": {"on_each_member's_sign": {"agree": 2, "disagree": 0}, "on_each_pair's_order": {"agree": 1, "disagree": 0}, "mean_difference": 0.04, "mean_absolute_difference_as_percent_of_the_mean_size": 2.0, "mean_absolute_difference_in_changes_between_members_as_percent_of_their_mean_size": 16.0}, "RPBE against rev-vdW-DF2": {"on_each_member's_sign": {"agree": 2, "disagree": 0}, "on_each_pair's_order": {"agree": 1, "disagree": 0}, "mean_difference": 0.035, "mean_absolute_difference_as_percent_of_the_mean_size": 1.8, "mean_absolute_difference_in_changes_between_members_as_percent_of_their_mean_size": 12.0}}}]}